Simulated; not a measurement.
{"formula": "Sc6FeBi2", "space_group": "P-62m", "property": "magnetic moments under pressure", "method": {"name": "r²SCAN, from cells of slightly less and more volume with the shape and atoms relaxed, at 0 K", "program": "dft", "known_error": "In our tests of r²SCAN on three strongly magnetic metals, the net moment's fall with pressure was within 12% of the measured one in two of them, but three times too small in YFe₂, and in 29 crystals whose d ln m/d ln V was 1 or more, another meta-GGA found no magnetic order in half, and typically differed by a factor of two in the rest."}, "notes": ["The values leave out spin–orbit coupling.", "The remaining notes are on the crystal's structure and ground state.", "r²SCAN puts the magnetic metals Cr, Fe and Co too low in energy beside many of their compounds, so one that has been made can seem unstable, most of all where that element is among its competing phases.", "r²SCAN can give a metal moments that are too large, or that the real one lacks, and can choose the wrong order."], "caution": "The crystal's structure or ground state is in some doubt; see the notes after the results.", "structure": {"cell": {"a": 7.759, "c": 3.985}, "sites": [["Sc", "3f", 0.3849, 0, 0], ["Sc", "3g", 0.7674, 0, 0.5], ["Fe", "1a", 0, 0, 0], ["Bi", "2d", "1/3", "2/3", 0.5]], "relaxed_in": "r²SCAN", "starting_structure": "a calculated one, made by putting other elements into a structure from the Materials Project or the Crystallography Open Database and relaxing it with the learned potential PET-OMat"}, "values": {"log_moment_slope_with_log_volume": 1.59, "hydrostatic_bulk_modulus_GPa": 68.6}, "ground_state": {"method": "r²SCAN", "program": "dft", "energy_above_hull_meV_per_atom": 11, "magnetic_order": "ferromagnetic", "kind_of_order_is_decided_in_this_method": false}, "notes_on_the_results": {"notes": ["With 2% less and more volume (steps of 0.02 in ln V), and the shape and atoms relaxed, in the same magnetic order, the pressure changes by +1.43 and −1.31 GPa, which is a bulk modulus of 68.6 GPa. Each 1% of volume changes a by 0.28% and c by 0.44%.", "The integral of the spin density's size, which is 0.50 μB per atom, changes by −3.23% when squeezed and by +3.15% when stretched, so d ln m/d ln V is 1.59. The net moment changes by +0.021 and −0.027 μB per formula unit.", "The remaining notes are on the crystal's structure and ground state.", "The magnetic order is undecided, since the lowest states are too close to rank with confidence."]}, "run_times": {"this_property": ["r²SCAN relaxation in a fixed cell, 7 runs (9 atoms, 637 k-points, spin-polarised): from 28 s (1 step) to 50 s (3 steps) on 16 vCPUs (AMD EPYC), summing to 4.5 min."]}}